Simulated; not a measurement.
{"formula": "Cu4Au3Ga", "space_group": "Immm", "property": "Bader charges", "method": {"name": "r²SCAN, with Bader's analysis of the density", "program": "our DFT code", "known_error": "In our tests on over 100 crystals, our DFT code's and VASP's mean charges of an element differed by 0.01 e in the median, and by about 0.3 e at most, in perchlorates, where our DFT code's match a calculation with all the electrons."}, "notes": ["Sites are numbered by element in the order of the structure's list, and are given only where an element's atoms differ by 0.05 e or more.", "A Bader charge is not an oxidation state: in a salt it's usually smaller, and in an alloy it also counts how the atoms share the space.", "Our own script averages the atoms' charges, and gives any maximum of the density on a bond between two like atoms of a non-metal or metalloid to those atoms.", "Electrons between the atoms, as in an electride, count as an atom's unless the density has a maximum there.", "The values leave out spin–orbit coupling."], "structure": {"cell": {"a": 3.679, "b": 3.932, "c": 15.778}, "sites": [["Cu", "4i", 0, 0, 0.2466], ["Cu", "4j", 0.5, 0, 0.1352], ["Au", "2a", 0, 0, 0], ["Au", "4j", 0.5, 0, 0.3663], ["Ga", "2c", 0.5, 0.5, 0]], "relaxed_in": "r²SCAN", "starting_structure": "a calculated one from the Alexandria database"}, "values": {"mean_charges_e": {"Cu": 0.23, "Au": -0.54, "Ga": 0.67}, "charges_of_unlike_sites_e": {"Cu1": 0.21, "Cu2": 0.26}, "mean_basin_volumes_Å3": {"Cu": 11.4, "Au": 18.7, "Ga": 12.2}}, "ground_state": {"method": "r²SCAN", "program": "our DFT code", "energy_above_hull_meV_per_atom": 27, "magnetic_order": "none"}, "run_times": {"this_property": ["Our DFT code, r²SCAN single point with Bader charges (8 atoms, 800 k-points): 39 s on 4 vCPUs (AMD EPYC)."]}}